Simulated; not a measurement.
{"formula": "Rb2Zn2SbAs", "space_group": "P-6m2", "property": "Bader charges", "method": {"name": "r²SCAN+rVV10, with Bader's analysis of the density", "program": "our DFT code", "known_error": "In our tests on over 100 crystals, our DFT code's and VASP's mean charges of an element differed by 0.01 e in the median, and by about 0.3 e at most, in perchlorates, where our DFT code's match a calculation with all the electrons."}, "notes": ["Sites are numbered by element in the order of the structure's list, and are given only where an element's atoms differ by 0.05 e or more.", "A Bader charge is not an oxidation state: in a salt it's usually smaller, and in an alloy it also counts how the atoms share the space.", "Our own script averages the atoms' charges, and gives any maximum of the density on a bond between two like atoms of a non-metal or metalloid to those atoms.", "Electrons between the atoms, as in an electride, count as an atom's unless the density has a maximum there.", "The values leave out spin–orbit coupling."], "caution": "The crystal's structure or ground state is in some doubt; see the notes after the results.", "structure": {"cell": {"a": 4.39, "c": 10.944}, "sites": [["Rb", "2g", 0, 0, 0.2422], ["Zn", "1c", "1/3", "2/3", 0], ["Zn", "1f", "2/3", "1/3", 0.5], ["Sb", "1d", "1/3", "2/3", 0.5], ["As", "1e", "2/3", "1/3", 0]], "relaxed_in": "r²SCAN+rVV10", "starting_structure": "a calculated one from the Open Quantum Materials Database"}, "values": {"mean_charges_e": {"Rb": 0.75, "Zn": 0.26, "Sb": -0.89, "As": -1.12}, "charges_of_unlike_sites_e": {"Zn1": 0.36, "Zn2": 0.15}, "mean_basin_volumes_Å3": {"Rb": 29.4, "Zn": 21.7, "Sb": 42.5, "As": 38.1}}, "ground_state": {"method": "r²SCAN+rVV10", "program": "our DFT code", "energy_above_hull_meV_per_atom": 27, "magnetic_order": "none"}, "notes_on_the_results": {"notes": ["The remaining notes are on the crystal's structure and ground state.", "The ground state's bands, in r²SCAN+rVV10, touch or overlap only slightly, and that functional can close a real gap."]}, "run_times": {"this_property": ["Our DFT code, r²SCAN+rVV10 single point with Bader charges (6 atoms, 605 k-points): 29 s on 4 vCPUs (Intel Xeon)."]}}